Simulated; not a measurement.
{"material": "amorphous SiO₂/largely crystalline HfO₂ with an oxide layer of 50% Al and 50% Ho, at 10.9×10¹⁴ cations/cm²", "family": "thinner and thicker dipole layers between amorphous silica and largely crystalline hafnia", "design": {"dopant": "Al", "codopant": "Ho", "share": 50, "cations": 12}, "added_cations_1e14_per_cm2": {"Al": 5.44, "Ho": 5.44}, "method": "Learned potentials made this structure. NEP89 quenched the two films, and PET-MAD relaxed them, and then, with every mass set to 25 u, melted the middle of the stack at 5000 K, held it at 3200 K for 4.5 ps, cooled it to 1400 K in 9 ps and then to 100 K, and relaxed it. r²SCAN in our DFT code at 500 eV (PAW, Γ point, dipole correction) then relaxed it for up to 12 steps, towards 0.12 eV/Å. Atoms tagged 0 stayed where the potentials put them, and those tagged 2 moved as one body. The undoped stacks' and crystalline oxides' values were calculated beforehand in our DFT code, with the same PAW files. A threshold shift is the vacuum step of a blank, which is the same stack with a layer of HfO₂, less this stack's. The learned potential is poor for open 4f shells, so it melted Y in place of Ho, and only the DFT relaxation tells the two apart. There Ho is trivalent, with its 4f electrons held in the core, so their levels are left out of the gap. The blank's layer has as many cations as this one. What HSE06 adds to the blank is taken from a blank with eight. No cell was tested for whether bonds still join the silica to the hafnia.", "check_against_measurements": "At this dose the method failed its check. With La, Al and Y, mean shifts from the blank were 0.37 V off, where predicting no shift gives 0.29, though the three came out in the measured order. From the stack with no layer, which wasn't the check's zero, they were 0.20 V off. The measured values were interpolated or scaled from other doses, and the other elements and quantities are unchecked at this one. Measured with Al alone, in other stacks: +40 mV for each 10¹⁴/cm² (Suarez-Segovia et al., IEEE Electron Device Letters), and +0.12 V for 0.56 nm of its oxide (Zheng et al., IEEE Transactions on Electron Devices, 2022). No measured shift was compared for Ho.", "limits": "There is no silicon channel, gate metal or fixed charge, and the layer was put at the interface by hand. The potentials have no explicit long-range electrostatics. PET-MAD's energies favour large dipoles more than r²SCAN's do, so it probably exaggerates differences between layers. The slab's free faces can set its gap. The melt's height is fixed by an assumed volume for each oxide, which the added thickness mostly repeats.", "note": "This is one small glass. Its step scatters from glass to glass by 0.6 to 1.2 V, depending on the layer, so only the mean of many is a prediction. A state's shares are as our DFT code divides it among the atoms, and another division would give other shares.", "caution": "Some of these results are doubtful; see the notes after them.", "zero_of_the_shifts": "The blank only adds HfO₂ to HfO₂, which should shift nothing, yet its vacuum step lies 0.41 ± 0.05 V from that of the stack with no layer, for an unknown cause. So the zero of these shifts is unsure by about that much, and those from the blank were mostly more negative than the measured ones. This layer's mean shift is negative from the blank and positive from the stack with no layer, so the calculation doesn't show which way it moves a threshold.", "threshold_shift_of_all_cells_V": {"mean": -0.282, "standard_error": 0.087, "cells": 128, "mean_from_the_stack_with_no_layer": 0.128}, "r2SCAN": {"vacuum_step_hafnia_less_silica_eV": -1.627, "slab_gap_eV": 4.181, "highest_filled_state_shares": {"O": 0.95, "Si": 0.02, "Hf": 0.01, "Ho": 0.02, "Al": 0.01}, "lowest_empty_state_shares": {"O": 0.43, "Si": 0.0, "Hf": 0.56, "Ho": 0.01, "Al": 0.0}, "threshold_shift_V": -0.365, "largest_force_left_eV_per_angstrom": 0.095, "dopants": {"Al": {"effective_coordination_number": 3.98, "oxygen_bond_angstrom": 1.774, "share_of_its_oxygens_on_Si": 0.65, "share_of_its_oxygens_on_Hf": 0.1}, "Ho": {"effective_coordination_number": 5.42, "oxygen_bond_angstrom": 2.259, "share_of_its_oxygens_on_Si": 0.42, "share_of_its_oxygens_on_Hf": 0.38}}, "Si_O_Si_bridges": 39, "oxygens_on_one_Si": 19, "O_O_bonds": 0}, "structure_from_the_learned_potentials": {"cell_angstrom": [10.5, 10.5, 31.0], "elements": "O O Si O Si Si Si O O O O Si O O O O O O O Si O Si O Si O Si Si O O Si O Si O O O O O Si O O Si O Si Si O O Si O O O O Si Si O O O Si O Si O O O O O O O O Si O Si Si O Hf O O Hf O Hf O O Hf O Hf O O O O O Hf Hf O O Hf O O O O Hf O O Hf O O O O O O O Hf Hf O O O O Hf O Hf O Hf Hf O O Hf Hf Hf O O Hf O O Hf O Hf O O O O Hf O Hf O O O O O O Ho Ho O O O O O O O Al Ho O Ho Al O Al Al Al O Ho Ho O O O Al O O O", "tags": "011100011011011010010101011011011011110001000101111110110001100010011101221111111222212112211211212112111122122121222221122211212222211122112121111111111111111111111111111111", "positions_angstrom": [[1.367, 3.552, 9.503], [2.245, 5.345, 11.352], [6.856, 4.931, 10.015], [7.215, 5.304, 13.234], [2.68, 0.043, 7.708], [1.785, 3.06, 8.007], [7.221, 2.867, 6.392], [1.968, 0.095, 14.399], [6.454, 9.065, 12.057], [1.906, 1.447, 7.94], [7.83, 0.666, 11.669], [0.553, 9.746, 14.346], [5.672, 4.278, 9.095], [7.206, 8.171, 14.536], [2.397, 7.346, 13.303], [3.459, 10.0, 9.054], [9.948, 10.497, 15.311], [0.466, 3.497, 7.081], [2.461, 7.602, 9.033], [3.28, 8.019, 18.616], [6.526, 1.433, 5.99], [1.512, 6.327, 12.449], [8.234, 2.994, 7.744], [7.604, 9.675, 11.042], [9.153, 5.465, 7.014], [5.776, 5.635, 12.514], [6.261, 9.111, 13.69], [6.089, 9.77, 7.224], [4.628, 9.18, 14.031], [6.786, 1.274, 12.747], [8.081, 5.749, 9.332], [10.486, 8.734, 11.321], [1.111, 3.116, 12.084], [5.876, 3.805, 6.604], [3.154, 6.56, 19.514], [0.439, 7.193, 11.58], [6.069, 5.992, 10.959], [2.041, 3.78, 10.938], [10.291, 7.312, 8.327], [7.688, 7.738, 7.802], [4.943, 3.433, 7.915], [0.809, 8.385, 15.234], [8.811, 6.591, 8.135], [9.366, 3.856, 6.861], [3.839, 0.305, 6.56], [0.289, 9.551, 12.727], [5.399, 0.698, 6.957], [3.441, 2.969, 10.954], [5.072, 6.832, 13.23], [3.746, 8.468, 11.173], [8.933, 5.791, 15.736], [0.419, 3.773, 13.393], [7.865, 3.937, 12.666], [5.242, 8.067, 9.014], [7.542, 3.848, 11.062], [3.491, 2.394, 13.587], [3.756, 8.474, 9.586], [8.5, 3.417, 5.472], [6.584, 8.789, 8.392], [5.382, 1.578, 12.023], [0.92, 5.305, 13.59], [1.533, 9.385, 7.411], [3.312, 3.668, 7.705], [7.314, 9.8, 9.441], [6.669, 0.226, 14.047], [0.505, 9.265, 9.804], [5.182, 1.82, 8.147], [9.894, 5.432, 17.012], [9.385, 3.882, 13.056], [4.328, 2.788, 12.299], [1.046, 8.33, 8.59], [8.879, 8.725, 11.207], [8.466, 9.731, 23.994], [4.968, 0.667, 25.521], [4.853, 6.957, 21.485], [1.281, 0.134, 19.785], [8.515, 0.137, 17.9], [5.036, 5.42, 20.068], [6.676, 1.346, 19.823], [5.006, 9.511, 21.868], [10.22, 2.709, 21.406], [10.214, 5.599, 23.712], [1.462, 4.48, 23.998], [3.216, 0.343, 23.709], [3.215, 5.591, 23.703], [2.667, 8.413, 17.116], [10.216, 0.348, 23.701], [4.169, 9.01, 19.594], [1.424, 5.393, 20.292], [6.716, 7.067, 25.094], [1.464, 0.665, 25.522], [1.572, 6.853, 21.7], [5.077, 0.219, 20.228], [1.462, 3.107, 25.472], [2.867, 1.682, 16.242], [10.302, 4.131, 20.033], [4.961, 3.109, 25.476], [8.548, 5.457, 20.21], [3.214, 3.065, 23.516], [5.514, 9.931, 17.091], [6.742, 2.804, 21.382], [8.463, 5.919, 25.528], [4.831, 4.779, 18.037], [1.532, 4.162, 21.907], [6.204, 5.836, 16.064], [3.362, 1.196, 19.549], [10.215, 8.322, 23.515], [6.715, 8.32, 23.511], [6.727, 8.007, 21.391], [10.216, 7.069, 25.1], [4.966, 5.918, 25.517], [6.746, 6.555, 19.88], [10.216, 3.072, 23.514], [8.419, 4.192, 21.85], [3.216, 7.064, 25.091], [3.216, 8.316, 23.507], [10.217, 1.815, 25.096], [6.717, 0.348, 23.704], [6.716, 1.813, 25.099], [3.176, 2.732, 21.42], [8.445, 1.671, 21.584], [8.467, 0.666, 25.522], [1.465, 9.73, 23.993], [3.216, 1.814, 25.1], [10.258, 8.081, 21.367], [4.988, 4.233, 21.745], [8.465, 8.361, 25.467], [3.132, 8.128, 21.378], [4.965, 8.359, 25.465], [8.468, 3.107, 25.469], [4.965, 4.476, 23.997], [6.716, 5.595, 23.706], [8.466, 4.482, 23.999], [1.465, 9.488, 21.815], [8.354, 2.61, 16.514], [8.489, 6.966, 21.651], [1.468, 8.359, 25.466], [4.967, 9.73, 23.993], [1.509, 1.626, 21.375], [8.444, 0.229, 20.013], [1.468, 5.918, 25.523], [10.009, 9.334, 19.753], [6.71, 3.069, 23.518], [10.288, 6.6, 19.958], [7.276, 2.628, 13.443], [8.391, 9.478, 21.773], [3.616, 10.044, 15.964], [3.752, 2.815, 17.861], [8.721, 5.281, 18.176], [0.328, 4.116, 17.069], [0.972, 0.226, 17.821], [1.928, 8.616, 19.518], [0.394, 6.749, 17.195], [6.783, 4.061, 19.769], [5.662, 2.315, 17.109], [6.307, 8.585, 17.991], [6.988, 4.094, 17.321], [7.763, 8.016, 17.156], [7.124, 0.863, 16.363], [7.562, 6.914, 15.721], [4.998, 4.22, 12.591], [4.634, 6.05, 16.792], [1.764, 7.135, 16.099], [3.896, 8.02, 12.809], [6.744, 9.249, 19.667], [9.967, 9.046, 17.307], [10.361, 2.002, 16.773], [0.758, 2.754, 14.623], [10.127, 1.412, 19.761], [4.847, 7.466, 17.878], [2.263, 1.84, 14.594], [3.068, 3.99, 19.831], [4.933, 1.694, 21.641], [3.069, 6.007, 16.088]]}, "structure_after_r2SCAN": {"cell_angstrom": [10.5, 10.5, 31.0], "elements": "O O Si O Si Si Si O O O O Si O O O O O O O Si O Si O Si O Si Si O O Si O Si O O O O O Si O O Si O Si Si O O Si O O O O Si Si O O O Si O Si O O O O O O O O Si O Si Si O Hf O O Hf O Hf O O Hf O Hf O O O O O Hf Hf O O Hf O O O O Hf O O Hf O O O O O O O Hf Hf O O O O Hf O Hf O Hf Hf O O Hf Hf Hf O O Hf O O Hf O Hf O O O O Hf O Hf O O O O O O Ho Ho O O O O O O O Al Ho O Ho Al O Al Al Al O Ho Ho O O O Al O O O", "tags": "011100011011011010010101011011011011110001000101111110110001100010011101221111111222212112211211212112111122122121222221122211212222211122112121111111111111111111111111111111", "positions_angstrom": [[1.367, 3.552, 9.503], [2.334, 5.436, 11.301], [6.843, 4.942, 9.99], [7.289, 5.318, 13.139], [2.68, 0.043, 7.708], [1.785, 3.06, 8.007], [7.221, 2.867, 6.392], [2.014, 0.109, 14.221], [6.422, 9.143, 11.925], [1.906, 1.447, 7.94], [8.03, 0.619, 11.601], [0.556, 9.854, 14.156], [5.672, 4.278, 9.095], [7.338, 8.286, 14.271], [2.439, 7.372, 13.387], [3.459, 10.0, 9.054], [9.958, 10.634, 15.074], [0.466, 3.497, 7.081], [2.461, 7.602, 9.033], [3.46, 8.189, 18.097], [6.526, 1.433, 5.99], [1.587, 6.365, 12.437], [8.234, 2.994, 7.744], [7.668, 9.647, 10.997], [9.153, 5.465, 7.014], [5.803, 5.618, 12.513], [6.305, 9.223, 13.551], [6.089, 9.77, 7.224], [4.695, 9.237, 13.937], [6.967, 1.348, 12.57], [8.081, 5.749, 9.332], [10.477, 8.732, 11.279], [1.328, 3.161, 12.043], [5.876, 3.805, 6.604], [3.348, 6.76, 19.022], [0.5, 7.23, 11.611], [6.033, 5.969, 10.948], [2.169, 3.867, 10.862], [10.291, 7.312, 8.327], [7.688, 7.738, 7.802], [4.943, 3.433, 7.915], [0.714, 8.458, 14.984], [8.811, 6.591, 8.135], [9.366, 3.856, 6.861], [3.839, 0.305, 6.56], [0.274, 9.689, 12.553], [5.399, 0.698, 6.957], [3.601, 3.117, 10.798], [5.084, 6.812, 13.227], [3.709, 8.433, 11.174], [9.237, 5.999, 15.295], [0.493, 3.822, 13.262], [7.982, 3.995, 12.535], [5.242, 8.067, 9.014], [7.533, 3.832, 10.98], [3.62, 2.137, 13.309], [3.756, 8.474, 9.586], [8.5, 3.417, 5.472], [6.584, 8.789, 8.392], [5.636, 1.73, 11.76], [1.057, 5.313, 13.569], [1.533, 9.385, 7.411], [3.312, 3.668, 7.705], [7.314, 9.8, 9.441], [6.687, 0.336, 13.867], [0.505, 9.265, 9.804], [5.182, 1.82, 8.147], [10.128, 5.545, 16.594], [9.542, 4.068, 12.691], [4.461, 2.79, 12.14], [1.046, 8.33, 8.59], [8.87, 8.604, 11.155], [8.646, 9.981, 23.468], [5.148, 0.916, 24.995], [5.035, 7.198, 20.998], [1.501, 0.338, 19.293], [8.752, 0.345, 17.472], [5.218, 5.661, 19.589], [6.894, 1.579, 19.309], [5.181, 9.776, 21.324], [10.429, 2.963, 20.878], [10.393, 5.849, 23.186], [1.641, 4.73, 23.472], [3.396, 0.593, 23.183], [3.394, 5.84, 23.177], [2.858, 8.548, 16.588], [10.396, 0.598, 23.175], [4.358, 9.204, 19.068], [1.592, 5.647, 19.752], [6.895, 7.316, 24.568], [1.643, 0.915, 24.996], [1.753, 7.087, 21.179], [5.262, 0.452, 19.631], [1.641, 3.357, 24.946], [2.913, 1.898, 15.907], [10.47, 4.386, 19.528], [5.14, 3.358, 24.95], [8.718, 5.705, 19.718], [3.393, 3.314, 22.99], [5.712, 10.147, 16.807], [6.929, 3.018, 20.876], [8.642, 6.169, 25.002], [5.018, 4.977, 17.614], [1.7, 4.409, 21.382], [6.461, 5.956, 15.72], [3.516, 1.401, 18.988], [10.394, 8.572, 22.989], [6.894, 8.57, 22.985], [6.899, 8.252, 20.895], [10.395, 7.319, 24.574], [5.145, 6.167, 24.991], [6.914, 6.808, 19.373], [10.396, 3.322, 22.988], [8.595, 4.432, 21.344], [3.396, 7.314, 24.564], [3.395, 8.566, 22.981], [10.396, 2.065, 24.57], [6.896, 0.597, 23.178], [6.896, 2.063, 24.573], [3.352, 2.967, 20.912], [8.668, 1.92, 21.061], [8.646, 0.915, 24.996], [1.645, 9.98, 23.467], [3.395, 2.063, 24.574], [10.438, 8.303, 20.877], [5.153, 4.461, 21.244], [8.644, 8.61, 24.941], [3.322, 8.364, 20.858], [5.144, 8.608, 24.939], [8.647, 3.357, 24.943], [5.144, 4.726, 23.471], [6.896, 5.845, 23.18], [8.645, 4.732, 23.473], [1.663, 9.725, 21.293], [8.477, 2.792, 16.213], [8.657, 7.211, 21.158], [1.647, 8.609, 24.94], [5.146, 9.98, 23.467], [1.689, 1.859, 20.875], [8.65, 0.465, 19.538], [1.647, 6.168, 24.997], [10.212, 9.574, 19.303], [6.89, 3.318, 22.992], [10.441, 6.855, 19.459], [7.538, 2.64, 13.334], [8.575, 9.724, 21.288], [3.759, 10.349, 15.757], [3.838, 3.108, 17.378], [8.886, 5.467, 17.7], [0.476, 4.18, 16.693], [1.208, 0.287, 17.35], [2.121, 8.805, 19.011], [0.703, 6.781, 16.843], [6.964, 4.3, 19.3], [5.743, 2.48, 16.702], [6.495, 8.732, 17.592], [7.121, 4.231, 16.989], [7.985, 8.169, 16.817], [7.281, 1.065, 16.024], [7.817, 7.034, 15.407], [5.032, 4.201, 12.68], [4.845, 6.208, 16.33], [1.95, 7.228, 15.575], [3.948, 8.031, 12.809], [6.953, 9.482, 19.206], [10.138, 9.136, 16.958], [10.43, 2.064, 16.589], [0.726, 2.716, 14.411], [10.353, 1.678, 19.175], [5.038, 7.64, 17.39], [2.262, 1.863, 14.281], [3.205, 4.201, 19.324], [5.108, 1.93, 21.057], [3.259, 6.071, 15.717]]}, "notes_on_the_results": {"known_limit": "Where our DFT code holds a lanthanide's 4f shell in the core, it uses pslibrary's PAW files with an added f projector. That projector was set by agreement with VASP, so a repeat in VASP isn't wholly independent. "}, "run_times": ["melt and quench of 2 cells with the learned potential PET-MAD, 64 runs (174 atoms): 2,247 to 5,195 s each on 4 vCPUs (AMD EPYC, Intel Xeon).", "r²SCAN relaxation in our DFT code, 128 runs (174 atoms): 154 to 872 s each on 16 vCPUs (AMD EPYC, Intel Xeon).", "HSE06 single point in our DFT code, 4 runs (174 atoms): 819 to 1,365 s each on 16 vCPUs (AMD EPYC, Intel Xeon)."]}